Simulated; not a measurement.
{"formula": "YbBi2O4Br", "space_group": "P4/mmm", "property": "refractive index and optical absorption", "method": {"name": "r²SCAN by independent particles, moved to HSE06's gap, without excitons, local fields, phonons or spin–orbit coupling", "program": "dft", "known_error": "We have no test on compounds of ytterbium, and in our tests on 54 other crystals with direct gaps over 1.2 eV, it missed the refractive index measured below the gap by 3% on average."}, "notes": ["Spin–orbit coupling, which is left out, splits a partly filled f shell, and may change the gap and this spectrum markedly.", "The onsets share the error of HSE06's gap. We have no test on such magnets, and in our tests on 44 magnetic insulators of 3d metals HSE06 missed the measured gap by 0.7 eV on average.", "The remaining notes are on the crystal's structure and ground state.", "r²SCAN binds trivalent Yb too weakly, by about 0.6 eV for each Yb atom beyond its usual error, and divalent YbCl₂ by 0.4, in our tests against measurement. It also puts Yb's filled 4f levels too high, which narrows the gap of a compound of divalent Yb or closes it.", "The ground state's two gaps alone don't show whether spin–orbit coupling has inverted the bands.", "Beside the open 4f shell of trivalent Ce, Eu or Yb, the gap in r²SCAN usually opens at the 4f levels, and was 4 to 8 times too narrow in our tests on five oxides.", "r²SCAN can choose the wrong magnetic order, or give one to a crystal that really has none."], "caution": "Some of these results are doubtful; see the notes after them.", "values": {"refractive_index_at_long_wavelengths": 2.19, "electronic_permittivity": 4.77, "refractive_index_at_589_nm": 2.25, "refractive_index_at_589_nm_by_polarisation": {"across c": 2.28, "along c": 2.19}, "birefringence_at_long_wavelengths": 0.081, "birefringence_at_589_nm": 0.088, "abbe_number": null, "onset_of_direct_absorption_at_1_per_μm_eV": 3.43, "onset_above_band_gap_eV": 1.06, "onset_of_direct_absorption_at_10_per_μm_eV": 4.56, "direct_absorption_at_589_nm_per_μm": 0, "efficiency_of_an_ideal_solar_cell_0.5_μm_thick_by_direct_absorption_percent": 2.8}, "structure": {"cell": {"a": 3.853, "c": 9.241}, "sites": [["Yb", "1a", 0, 0, 0], ["Bi", "2h", 0.5, 0.5, 0.2667], ["O", "4i", 0, 0.5, 0.1462], ["Br", "1b", 0, 0, 0.5]], "relaxed_in": "r²SCAN", "starting_structure": "a measured one from the Crystallography Open Database"}, "ground_state": {"method": "r²SCAN", "program": "dft", "energy_above_hull_meV_per_atom": 0, "magnetic_order": "antiferromagnetic"}, "notes_on_the_results": {"notes": ["The shift to HSE06's gap, of 1.82 eV, is probably set by d or f levels. It would then be false for the other transitions, and this spectrum far from the real one.", "Every transition is moved up by 1.82 eV, which makes the least direct gap 2.71 eV, as in HSE06. The band gap in HSE06 is 2.37 eV, and without phonons nothing is absorbed between the two.", "The transition across r²SCAN's least direct gap is forbidden or nearly so: its Kane energy 2|p|²/m is under 0.01 eV. The first transition at that point whose mean Kane energy is 1 eV or more lies 2.92 eV higher.", "Direct absorption that is under 1 per μm, but can still matter in a thick piece, begins at the least direct gap of 2.71 eV.", "Some polarisation reaches 1 per μm at 3.32 eV, and each has done so by 3.42 eV. But they don't all reach it at once until 3.70 eV. By axis, it is first reached at 3.42 eV across c and 3.32 eV along c.", "Up to 10 eV, the mean ε₂, smoothed, has a peak of 9.9 at 8.3 eV.", "The mean index rises by 0.0552 from 656 to 486 nm, for an Abbe number of 22.7, which doesn't count, since the crystal absorbs at or near those wavelengths.", "Sunlight (AM1.5G) offers 7.9 mA/cm² above the band gap of 2.37 eV, of which a film 500 nm thick on a mirror, with no reflection at its front, absorbs 1.5 by direct transitions. With only the radiative loss of a perfect absorber with that gap, a film's efficiency would be 2.8%. With so indirect a gap a real film also absorbs with a phonon's help, as silicon does, and could be far more efficient. That is as uncertain as the absorption near the edge.", "The shift exceeds the gap that it corrects, so the strength of the absorption near the edge is uncertain. Where that absorption is strong, the index is uncertain too, even at long wavelengths. In a magnet one shift for all transitions is crude, and those within an ion's own shell, which colour many such crystals, are missing. With Bi, spin–orbit coupling could lower the edge by as much as 1.2 eV. If p, d or f levels of Bi form a band edge, spin–orbit coupling mixes them, which can brighten a weak or forbidden transition, though not one that parity forbids, and can shrink the spread between polarisations. r²SCAN misplaces the f levels of Yb, so the transitions from or to them are unreliable.", "The order of its spins splits polarisations that the given structure makes alike, so the spread of the onsets is unsure, and the birefringence may owe something to that order."]}, "run_times": {"this_property": ["HSE06 single point with band energies (16 atoms, 32 k-points, bands at 5 k-points, spin-polarised): 4.9 min on 16 vCPUs (AMD EPYC).", "r²SCAN single point with independent-particle optics, 2 runs (16 atoms, 144 k-points, spin-polarised): 30 s (1 k-point for the optics, 32 empty bands) and 6.7 min (66 empty bands) on 16 vCPUs (AMD EPYC).", "Together these used 3.2 vCPU-hours."]}}